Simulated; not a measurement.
{"material": "NbPtSi on 4H-SiC(0001)", "family": "contacts to silicon carbide", "design": {"semiconductor": "4H-SiC", "face": "(0001)", "contact": "NbPtSi"}, "name": "NbPtSi on 4H-SiC(0001)", "semiconductor": "4H-SiC", "semiconductor_face": "(0001)", "contact": "NbPtSi", "contact_structure": "relaxed from COD 1522281", "contact_space_group": "Pnma", "spin": "none, so any magnetic order is left out", "terminating_element": null, "segregated_element": null, "method": "Periodic cells of alternating semiconductor and contact, each with two interfaces and its own orientation of the contact, which takes the strain. The learned potential PET-MAD chose each cell's endings and arrangement. Our DFT code then relaxed all but the semiconductor's middle in r²SCAN (PAW, 480 eV). A barrier joins r²SCAN's Fermi level to the bulk's HSE06 band edges through the electrostatic potential in that middle, with spin–orbit coupling in the valence edge. It is the named face's, and the interface energy is the mean of that face's and the opposite one's. The interface energy is against the bulk semiconductor and the strained contact, whose strain energy is the learned potential's, at the chemical potentials given, which are in the middle of any range that is left free, and against the pure element for any added atoms. That with no reservoir has each cell at the potentials that favour it least, of those that the two crystals allow. A relaxation has settled once its forces are under 0.12 eV/Å and the next step promises under 0.03 eV, or once they are under 0.35 eV/Å and two steps have gained under 0.03 eV.", "check_against_measurements": {"summary": "This method failed its comparison with measurements on such contacts. Against 8 published barriers of cleanly laid or reacted contacts on bare 6H-SiC, it was 0.39 eV off (root mean square), and 0.18 eV too high on average. Seven more, on oxygen-covered 3C-SiC, were 0.71 eV too low. Over all 15, the difference between two contacts was 0.51 eV off, which is worse than the 0.41 eV of predicting none, and had the right sign in only 12 of 23 pairs that differ by 0.2 eV or more. Most compounds, and interface energies, are unchecked. The calculated gaps are 0.11 to 0.14 eV under the measured ones in Hara's thesis (Kyoto University). So these values are this method's, and aren't known to be a real contact's.", "properties": {}}, "notes": ["with one cell, the barrier is that of the arrangement found, and another search could give a different one", "on this polar face the barrier is rough, as the potential's slope in the semiconductor's middle is followed in a straight line to the face", "every interface is clean and at 0 K; the search lets the outer 3 to 4 Å of each crystal mix, which for a reactive metal can take up most or all of the contact, as that may be only 11 Å thick", "the search is short and can miss the lowest arrangement, and the barriers have no image lowering or band bending", "the k-mesh is shifted to leave out the zone's centre, so states at a band's very edge aren't sampled; a negative barrier means that the Fermi level lies in the band, and its size is rough", "VASP supplied the band edges' small steps from the k-mesh to the true extrema, and the spin–orbit shift", "the search could add or remove outer atoms, so the element that meets the contact needn't be the one that usually ends this face"], "electron_barrier_eV": 1.55, "hole_barrier_eV": 1.58, "hse06_band_gap_eV": 3.14, "interface_energy_J_per_m2": 1.95, "interface_energy_with_no_reservoir_J_per_m2": 2.51, "values_are": "means over the cells", "cells_without_a_result": 0, "barrier_standard_error_eV": 0.27, "barrier_standard_error_is": "from the 0.27 eV by which such a contact's cells usually scatter", "chemical_potentials_against_the_elements_eV": {"Si": -0.36, "C": -0.36, "Nb": -1.12, "Pt": -1.12}, "cells": [{"contact_face": "(100)", "contact_strains_percent": [6.5, -4.5], "area_angstrom2": 57.4, "formula": "C56Nb20Pt22Si83", "electron_barrier_eV": 1.55, "hole_barrier_eV": 1.58, "interface_energy_J_per_m2": 1.95, "rough_electron_barrier_at_the_opposite_face_eV": 1.18, "k_mesh": [4, 4, 1], "largest_force_eV_per_angstrom": 0.069, "relaxation_settled": true, "thickest_mixed_layer_angstrom": 0.0, "contact_atoms": 62, "contact_atoms_over_3.6_angstrom_from_the_semiconductors": 46, "structure_from_the_learned_potential": {"lattice_angstrom": [[-1.538, 7.991, 0.0], [-6.152, -5.327, 0.0], [1.84, 1.898, 38.967]], "species": ["Pt", "Pt", "Si", "Si", "Si", "Si", "Pt", "Pt", "Nb", "Nb", "Nb", "Nb", "Pt", "Pt", "Si", "Si", "Si", "Si", "Si", "Si", "Si", "C", "C", "C", "C", "C", "C", "C", "Si", "Si", "Si", "Si", "Si", "Si", "Si", "C", "C", "C", "C", "C", "C", "C", "Si", "Si", "Si", "Si", "Si", "Si", "Si", "C", "C", "C", "C", "C", "C", "C", "Si", "Si", "Si", "Si", "Si", "Si", "Si", "C", "C", "C", "C", "C", "C", "C", "Si", "Si", "Si", "Si", "Si", "Si", "Si", "C", "C", "C", "C", "C", "C", "C", "Si", "Si", "Si", "Si", "Si", "Si", "Si", "C", "C", "C", "C", "C", "C", "C", "Si", "Si", "Si", "Si", "Si", "Si", "Si", "C", "C", "C", "C", "C", "C", "C", "Si", "Si", "Si", "Si", "Si", "Si", "Si", "C", "C", "C", "C", "C", "C", "C", "Si", "Si", "Si", "Si", "Si", "Si", "Si", "Pt", "Pt", "Pt", "Si", "Si", "Pt", "Si", "Si", "Nb", "Nb", "Nb", "Nb", "Pt", "Pt", "Si", "Si", "Si", "Si", "Pt", "Pt", "Nb", "Nb", "Nb", "Nb", "Pt", "Pt", "Si", "Si", "Si", "Si", "Pt", "Pt", "Nb", "Nb", "Nb", "Nb", "Pt", "Pt", "Si", "Si", "Si", "Si", "Pt", "Pt", "Nb", "Nb", "Nb", "Nb"], "cartesian_positions_angstrom": [[-3.61, -0.457, -13.962], [-4.391, 3.584, -13.93], [-2.742, 1.797, -13.603], [-3.499, 5.802, -13.261], [-5.852, -0.856, -13.322], [-6.603, 3.084, -13.317], [-0.512, 2.205, -12.831], [-1.281, 6.206, -12.727], [-4.054, -2.553, -11.888], [-4.707, 1.397, -11.864], [-2.766, 3.551, -11.584], [-2.115, 0.145, -11.58], [-6.988, 3.084, -10.893], [-6.223, -0.974, -10.87], [-4.696, 4.2, -9.894], [-4.044, -0.862, -9.888], [-0.512, 2.136, -9.904], [-3.109, 1.756, -9.751], [-6.171, 1.266, -9.688], [-1.118, -0.962, -9.613], [-1.962, 4.826, -9.552], [-6.229, -3.482, -7.975], [-4.632, 4.392, -7.965], [-4.516, -0.879, -7.959], [-3.097, 1.775, -7.863], [-6.143, 1.69, -7.836], [-1.477, -0.852, -7.773], [-1.596, 4.463, -7.76], [-6.201, 3.542, -7.356], [-6.138, -1.738, -7.31], [-3.039, -1.798, -7.277], [-1.546, 0.923, -7.229], [-4.587, 0.859, -7.223], [-3.113, 3.534, -7.213], [-1.531, 6.214, -7.122], [-1.539, 0.905, -5.343], [-3.094, 3.545, -5.336], [-6.137, -1.765, -5.389], [-1.532, 6.219, -5.279], [-3.067, -1.79, -5.374], [-4.606, 0.875, -5.342], [-6.169, 3.55, -5.415], [-6.147, -3.542, -4.738], [-1.535, 4.431, -4.719], [-4.606, -0.898, -4.727], [-6.143, 1.783, -4.719], [-1.542, -0.882, -4.714], [-3.079, 1.774, -4.709], [-4.63, 4.434, -4.733], [-6.152, -3.552, -2.836], [-1.538, 4.44, -2.836], [-4.614, -0.888, -2.836], [-6.152, 1.776, -2.836], [-1.538, -0.888, -2.836], [-3.076, 1.776, -2.836], [-4.614, 4.44, -2.836], [-4.614, -2.664, -2.205], [-6.152, 0.0, -2.205], [-3.076, 0.0, -2.205], [-4.614, 2.664, -2.205], [0.0, 0.0, -2.205], [-1.538, 2.664, -2.205], [-3.076, 5.327, -2.205], [-4.614, -2.664, -0.312], [-6.152, 0.0, -0.312], [-3.076, 0.0, -0.312], [-4.614, 2.664, -0.312], [0.0, 0.0, -0.312], [-1.538, 2.664, -0.312], [-3.076, 5.327, -0.312], [-6.152, -3.552, 0.312], [-1.538, 4.44, 0.312], [-4.614, -0.888, 0.312], [-6.152, 1.776, 0.312], [-1.538, -0.888, 0.312], [-3.076, 1.776, 0.312], [-4.614, 4.44, 0.312], [-6.152, -3.552, 2.199], [-1.538, 4.44, 2.199], [-4.614, -0.888, 2.199], [-6.152, 1.776, 2.199], [-1.538, -0.888, 2.199], [-3.076, 1.776, 2.199], [-4.614, 4.44, 2.199], [-1.538, 0.888, 2.83], [-3.076, 3.552, 2.83], [-6.152, -1.776, 2.83], [-1.538, 6.215, 2.83], [-3.076, -1.776, 2.83], [-4.614, 0.888, 2.83], [-6.152, 3.552, 2.83], [-1.537, 0.897, 4.723], [-3.077, 3.553, 4.731], [-6.144, -1.778, 4.724], [-1.535, 6.224, 4.723], [-3.078, -1.774, 4.732], [-4.615, 0.882, 4.735], [-6.153, 3.546, 4.723], [-6.144, -3.553, 5.348], [-1.526, 4.446, 5.328], [-4.616, -0.894, 5.369], [-6.148, 1.775, 5.361], [-1.539, -0.875, 5.336], [-3.08, 1.772, 5.352], [-4.626, 4.436, 5.345], [-1.516, 4.456, 7.205], [-1.539, -0.87, 7.219], [-4.636, 4.434, 7.237], [-6.142, -3.555, 7.245], [-3.078, 1.764, 7.249], [-6.139, 1.782, 7.267], [-4.623, -0.9, 7.282], [-3.08, 5.33, 7.754], [-1.532, 2.679, 7.809], [-7.686, 2.663, 7.875], [-4.597, 2.67, 7.896], [-3.083, -0.019, 7.894], [-6.144, 0.017, 7.913], [-4.625, -2.674, 7.93], [-3.087, 5.328, 9.582], [-1.538, 2.717, 9.661], [-7.691, 2.658, 9.784], [-3.091, -0.057, 9.818], [-4.553, 2.679, 9.832], [-6.145, 0.054, 9.86], [-4.648, -2.699, 9.91], [-1.58, 4.491, 10.316], [-1.523, -0.962, 10.355], [-2.99, 1.748, 10.372], [-4.542, 4.471, 10.413], [-6.291, -3.575, 10.449], [-6.111, 1.864, 10.505], [-4.654, -0.906, 10.562], [-2.875, 5.404, 12.345], [-1.808, 1.485, 12.461], [-5.845, 2.587, 12.843], [-1.155, 3.756, 12.837], [-1.99, 7.57, 12.881], [-4.966, -1.164, 12.974], [-5.109, 4.88, 13.101], [-4.066, 1.033, 13.084], [-3.13, 3.298, 14.43], [-2.364, -0.791, 14.48], [-7.038, 0.449, 14.58], [-6.142, -3.596, 14.611], [-4.329, 0.948, 15.529], [-3.57, -3.073, 15.575], [-5.964, 2.68, 15.864], [-5.197, -1.29, 15.808], [-2.855, 5.362, 16.177], [-2.061, 1.376, 16.133], [-0.477, -0.396, 16.7], [-1.237, 3.602, 16.66], [-3.946, 3.074, 17.52], [-3.192, -0.906, 17.508], [-5.234, -3.362, 17.774], [-5.991, 0.596, 17.763], [-2.535, 5.432, 18.656], [-1.768, 1.434, 18.639], [-1.676, 7.666, 19.154], [-0.908, 3.669, 19.164], [-4.754, 5.003, 19.324], [-3.982, 0.997, 19.329], [-5.608, 2.76, 19.828], [-4.849, -1.236, 19.848], [-2.933, 3.287, 20.686], [-2.152, -0.709, 20.721], [-6.242, -3.614, 20.971], [-7.026, 0.461, 20.982], [-3.561, -3.051, 21.805], [-4.334, 0.952, 21.805], [-5.975, 2.703, 22.314], [-5.186, -1.29, 22.324], [-2.884, 5.371, 22.524], [-2.116, 1.363, 22.506], [-0.492, -0.388, 23.108], [-1.247, 3.602, 22.956], [-3.936, 3.107, 23.836], [-3.166, -0.894, 23.829], [-5.233, -3.409, 24.132], [-6.021, 0.66, 24.126]]}, "structure_relaxed_in_r2scan": {"lattice_angstrom": [[-1.538, 7.991, 0.0], [-6.152, -5.327, 0.0], [1.822, 1.897, 39.008]], "species": ["Pt", "Pt", "Si", "Si", "Si", "Si", "Pt", "Pt", "Nb", "Nb", "Nb", "Nb", "Pt", "Pt", "Si", "Si", "Si", "Si", "Si", "Si", "Si", "C", "C", "C", "C", "C", "C", "C", "Si", "Si", "Si", "Si", "Si", "Si", "Si", "C", "C", "C", "C", "C", "C", "C", "Si", "Si", "Si", "Si", "Si", "Si", "Si", "C", "C", "C", "C", "C", "C", "C", "Si", "Si", "Si", "Si", "Si", "Si", "Si", "C", "C", "C", "C", "C", "C", "C", "Si", "Si", "Si", "Si", "Si", "Si", "Si", "C", "C", "C", "C", "C", "C", "C", "Si", "Si", "Si", "Si", "Si", "Si", "Si", "C", "C", "C", "C", "C", "C", "C", "Si", "Si", "Si", "Si", "Si", "Si", "Si", "C", "C", "C", "C", "C", "C", "C", "Si", "Si", "Si", "Si", "Si", "Si", "Si", "C", "C", "C", "C", "C", "C", "C", "Si", "Si", "Si", "Si", "Si", "Si", "Si", "Pt", "Pt", "Pt", "Si", "Si", "Pt", "Si", "Si", "Nb", "Nb", "Nb", "Nb", "Pt", "Pt", "Si", "Si", "Si", "Si", "Pt", "Pt", "Nb", "Nb", "Nb", "Nb", "Pt", "Pt", "Si", "Si", "Si", "Si", "Pt", "Pt", "Nb", "Nb", "Nb", "Nb", "Pt", "Pt", "Si", "Si", "Si", "Si", "Pt", "Pt", "Nb", "Nb", "Nb", "Nb"], "cartesian_positions_angstrom": [[-3.675, -0.468, -13.935], [-4.429, 3.57, -13.911], [-2.802, 1.774, -13.627], [-3.569, 5.796, -13.35], [-5.898, -0.89, -13.32], [-6.637, 3.053, -13.321], [-0.578, 2.167, -12.816], [-1.385, 6.152, -12.761], [-4.093, -2.604, -11.85], [-4.797, 1.415, -11.852], [-2.762, 3.486, -11.559], [-2.149, 0.114, -11.558], [-7.093, 3.021, -10.942], [-6.265, -1.009, -10.902], [-4.64, 4.26, -9.868], [-4.12, -0.847, -9.895], [-0.431, 2.121, -9.896], [-3.142, 1.713, -9.752], [-6.227, 1.27, -9.683], [-1.142, -0.983, -9.616], [-1.932, 4.824, -9.548], [-6.226, -3.484, -7.971], [-4.628, 4.396, -7.954], [-4.533, -0.878, -7.96], [-3.102, 1.772, -7.866], [-6.15, 1.697, -7.84], [-1.487, -0.86, -7.782], [-1.597, 4.46, -7.757], [-6.202, 3.542, -7.35], [-6.143, -1.742, -7.302], [-3.051, -1.79, -7.274], [-1.55, 0.92, -7.236], [-4.597, 0.861, -7.227], [-3.11, 3.53, -7.216], [-1.54, 6.214, -7.122], [-1.541, 0.905, -5.345], [-3.095, 3.543, -5.334], [-6.14, -1.763, -5.38], [-1.535, 6.219, -5.276], [-3.07, -1.786, -5.37], [-4.607, 0.877, -5.342], [-6.169, 3.55, -5.408], [-6.15, -3.542, -4.739], [-1.538, 4.432, -4.718], [-4.609, -0.895, -4.726], [-6.145, 1.781, -4.719], [-1.543, -0.88, -4.716], [-3.079, 1.774, -4.711], [-4.63, 4.435, -4.734], [-6.152, -3.552, -2.836], [-1.538, 4.44, -2.836], [-4.614, -0.888, -2.836], [-6.152, 1.776, -2.836], [-1.538, -0.888, -2.836], [-3.076, 1.776, -2.836], [-4.614, 4.44, -2.836], [-4.614, -2.664, -2.205], [-6.152, 0.0, -2.205], [-3.076, 0.0, -2.205], [-4.614, 2.664, -2.205], [0.0, 0.0, -2.205], [-1.538, 2.664, -2.205], [-3.076, 5.327, -2.205], [-4.614, -2.664, -0.312], [-6.152, 0.0, -0.312], [-3.076, 0.0, -0.312], [-4.614, 2.664, -0.312], [0.0, 0.0, -0.312], [-1.538, 2.664, -0.312], [-3.076, 5.327, -0.312], [-6.152, -3.552, 0.312], [-1.538, 4.44, 0.312], [-4.614, -0.888, 0.312], [-6.152, 1.776, 0.312], [-1.538, -0.888, 0.312], [-3.076, 1.776, 0.312], [-4.614, 4.44, 0.312], [-6.152, -3.552, 2.199], [-1.538, 4.44, 2.199], [-4.614, -0.888, 2.199], [-6.152, 1.776, 2.199], [-1.538, -0.888, 2.199], [-3.076, 1.776, 2.199], [-4.614, 4.44, 2.199], [-1.538, 0.888, 2.83], [-3.076, 3.552, 2.83], [-6.152, -1.776, 2.83], [-1.538, 6.215, 2.83], [-3.076, -1.776, 2.83], [-4.614, 0.888, 2.83], [-6.152, 3.552, 2.83], [-1.534, 0.898, 4.72], [-3.074, 3.555, 4.73], [-6.143, -1.777, 4.718], [-1.532, 6.227, 4.718], [-3.077, -1.773, 4.729], [-4.611, 0.882, 4.729], [-6.148, 3.547, 4.718], [-6.139, -3.551, 5.347], [-1.522, 4.451, 5.328], [-4.615, -0.893, 5.369], [-6.141, 1.776, 5.359], [-1.536, -0.874, 5.337], [-3.078, 1.773, 5.352], [-4.622, 4.438, 5.348], [-1.51, 4.461, 7.195], [-1.533, -0.869, 7.216], [-4.629, 4.437, 7.237], [-6.136, -3.555, 7.236], [-3.074, 1.764, 7.242], [-6.131, 1.783, 7.258], [-4.616, -0.898, 7.277], [-3.069, 5.331, 7.759], [-1.528, 2.683, 7.798], [-7.675, 2.662, 7.872], [-4.589, 2.671, 7.899], [-3.077, -0.021, 7.9], [-6.136, 0.021, 7.914], [-4.622, -2.67, 7.933], [-3.076, 5.332, 9.589], [-1.536, 2.717, 9.637], [-7.675, 2.657, 9.763], [-3.086, -0.057, 9.817], [-4.55, 2.674, 9.835], [-6.138, 0.052, 9.856], [-4.649, -2.698, 9.91], [-1.566, 4.472, 10.318], [-1.509, -0.949, 10.361], [-2.976, 1.748, 10.376], [-4.538, 4.474, 10.402], [-6.301, -3.578, 10.437], [-6.112, 1.859, 10.507], [-4.653, -0.908, 10.568], [-2.922, 5.362, 12.328], [-1.774, 1.491, 12.44], [-5.87, 2.472, 12.891], [-1.126, 3.758, 12.784], [-2.022, 7.532, 12.786], [-4.956, -1.157, 13.019], [-5.112, 4.834, 13.12], [-4.0, 1.018, 13.061], [-3.162, 3.271, 14.359], [-2.371, -0.812, 14.456], [-7.118, 0.413, 14.582], [-6.172, -3.668, 14.577], [-4.396, 0.909, 15.501], [-3.609, -3.107, 15.586], [-6.038, 2.639, 15.828], [-5.256, -1.337, 15.778], [-2.91, 5.312, 16.189], [-2.127, 1.328, 16.109], [-0.526, -0.431, 16.728], [-1.284, 3.548, 16.632], [-4.009, 3.025, 17.497], [-3.251, -0.947, 17.493], [-5.261, -3.388, 17.791], [-6.019, 0.591, 17.774], [-2.598, 5.415, 18.641], [-1.823, 1.412, 18.595], [-1.724, 7.648, 19.149], [-0.946, 3.651, 19.111], [-4.793, 4.97, 19.352], [-4.014, 0.976, 19.355], [-5.674, 2.722, 19.85], [-4.903, -1.266, 19.857], [-2.957, 3.277, 20.665], [-2.183, -0.714, 20.723], [-6.324, -3.641, 20.987], [-7.101, 0.404, 21.0], [-3.618, -3.074, 21.802], [-4.385, 0.948, 21.799], [-6.041, 2.684, 22.326], [-5.245, -1.306, 22.306], [-2.958, 5.339, 22.579], [-2.189, 1.342, 22.571], [-0.542, -0.412, 23.109], [-1.298, 3.577, 22.972], [-4.02, 3.064, 23.879], [-3.22, -0.935, 23.858], [-5.298, -3.382, 24.158], [-6.068, 0.606, 24.14]]}}], "notes_on_the_results": {"notes": ["the search could add or remove atoms at the chemical potentials given, as if from a reservoir, and the interface energy includes what that gained; had the two crystals been their only source, with pure elements left over, the same cells would give 2.51 J/m², or less if those elements reacted in turn"]}, "run_times": ["structure search with the learned potential PET-MAD (181 atoms): 922 s on 16 vCPUs (AMD EPYC).", "r²SCAN relaxation in our DFT code (181 atoms): 261 s on 16 vCPUs (AMD EPYC).", "r²SCAN single point in our DFT code (181 atoms): 597 s on 16 vCPUs (AMD EPYC)."]}